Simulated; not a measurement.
{"formula": "Ti5CoPd4", "space_group": "Pmm2", "property": "Bader charges", "method": {"name": "r²SCAN, with Bader's analysis of the density", "program": "our DFT code", "known_error": "In our tests on over 100 crystals, our DFT code's and VASP's mean charges of an element differed by 0.01 e in the median, and by about 0.3 e at most, in perchlorates, where our DFT code's match a calculation with all the electrons."}, "notes": ["Sites are numbered by element in the order of the structure's list, and are given only where an element's atoms differ by 0.05 e or more.", "A Bader charge is not an oxidation state: in a salt it's usually smaller, and in an alloy it also counts how the atoms share the space.", "Our own script averages the atoms' charges, and gives any maximum of the density on a bond between two like atoms of a non-metal or metalloid to those atoms.", "Electrons between the atoms, as in an electride, count as an atom's unless the density has a maximum there.", "The remaining notes are on the crystal's structure and ground state.", "r²SCAN puts the magnetic metals Cr, Fe and Co too low in energy beside many of their compounds, so one that has been made can seem unstable, most of all where that element is among its competing phases.", "r²SCAN can give a metal moments that are too large, or that the real one lacks, and can choose the wrong order."], "caution": "The crystal's structure or ground state is in some doubt; see the notes after the results.", "structure": {"cell": {"a": 2.871, "b": 14.27, "c": 3.684}, "sites": [["Ti", "1a", 0, 0, 0], ["Ti", "2g", 0, 0.2026, 0.0002], ["Ti", "2g", 0, 0.4087, 0.9965], ["Co", "1d", 0.5, 0.5, 0.4886], ["Pd", "2h", 0.5, 0.1011, 0.5], ["Pd", "2h", 0.5, 0.3035, 0.5017]], "relaxed_in": "r²SCAN", "starting_structure": "a calculated one from the Alexandria database"}, "values": {"mean_charges_e": {"Ti": 1.26, "Co": -1.02, "Pd": -1.31}, "charges_of_unlike_sites_e": {"Ti1": 1.29, "Ti2": 1.31, "Ti3": 1.19}, "mean_basin_volumes_Å3": {"Ti": 10.7, "Co": 16.7, "Pd": 20.2}}, "ground_state": {"method": "r²SCAN", "program": "our DFT code", "energy_above_hull_meV_per_atom": 60, "magnetic_order": "antiferromagnetic"}, "notes_on_the_results": {"notes": ["The remaining notes are on the crystal's structure and ground state.", "The crystal's structure is within 0.1 Å of space group Pmmm.", "The crystal's relaxation began in space group P4/mmm with 10 atoms in the primitive cell, and didn't keep that symmetry.", "Against the structure on which the magnetic orders were first compared, the lowest one's relaxation strains the crystal by up to 12.6%."]}, "run_times": {"this_property": ["Our DFT code, r²SCAN single point with Bader charges (20 atoms, 288 k-points, spin-polarised): 2.8 min on 16 vCPUs (AMD EPYC)."]}}